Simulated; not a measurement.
{"formula": "LiSrLaF6", "space_group": "P3", "property": "refractive index and optical absorption", "method": {"name": "r²SCAN by independent particles, moved to HSE06's gap, without excitons, local fields, phonons or spin–orbit coupling", "program": "dft", "known_error": "In our tests on 54 crystals with direct gaps over 1.2 eV, it missed the refractive index measured below the gap by 3% on average, while Abbe numbers were about a quarter too high, and absorption near the edge was often only half the measured."}, "notes": ["r²SCAN misplaces the f levels of La, so the transitions from or to them are unreliable.", "The onsets rest on HSE06's gap, which is too narrow in such halides, and leave out excitons, which lower a real edge and so take back part of that error. In our tests on five, that gap lay from 1.5 eV under the measured edge of absorption to 0.3 above it.", "The remaining notes are on the crystal's structure and ground state.", "The gap of a halide in r²SCAN is typically 25 to 35% too narrow, by our tests."], "caution": "Some of these results are doubtful; see the notes after them.", "structure": {"cell": {"a": 5.885, "c": 3.933}, "sites": [["Li", "1a", 0, 0, 0], ["Sr", "1b", "1/3", "2/3", 0.263], ["La", "1c", "2/3", "1/3", 0.742], ["F", "3d", 0.0855, 0.7245, 0.7642], ["F", "3d", 0.3748, 0.1009, 0.2405]], "relaxed_in": "r²SCAN", "starting_structure": "a calculated one, made by putting other elements into a structure from the Materials Project or the Crystallography Open Database and relaxing it with the learned potential PET-OMat"}, "values": {"refractive_index_at_long_wavelengths": 1.52, "electronic_permittivity": 2.3, "refractive_index_at_589_nm": 1.52, "birefringence_at_long_wavelengths": 0.002, "birefringence_at_589_nm": 0.002, "abbe_number": 110, "onset_of_direct_absorption_at_1_per_μm_eV": 9.74, "onset_above_band_gap_eV": 0.01, "onset_of_direct_absorption_at_10_per_μm_eV": 9.85, "direct_absorption_at_589_nm_per_μm": 0, "efficiency_of_an_ideal_solar_cell_0.5_μm_thick_by_direct_absorption_percent": 0.0}, "ground_state": {"method": "r²SCAN", "program": "dft", "energy_above_hull_meV_per_atom": 45, "magnetic_order": "none"}, "notes_on_the_results": {"notes": ["Every transition is moved up by 2.35 eV, which makes the least direct gap 9.73 eV, as in HSE06. That is also its band gap.", "The transition across r²SCAN's least direct gap, at Γ, is weak: its Kane energy 2|p|²/m is 0.15 eV, as a mean over polarisations (0.00 across c and 0.46 along c). The first transition at that point whose mean Kane energy is 1 eV or more lies 1.57 eV higher.", "The polarisations' onsets lie close together: their spread, from where one reaches 1 per μm to where all do, is 0.05 eV.", "Up to 17 eV, the mean ε₂, smoothed by 0.1 eV, has peaks of 0.90 at 10.1 eV and 4.3 at 13.1 eV.", "Spin–orbit coupling, which is left out, narrows the band gap by 0.07 eV, and may move the onsets by as much.", "The remaining notes are on the crystal's structure and ground state.", "The crystal's relaxation moved far from the starting structure."]}, "run_times": {"this_property": ["HSE06 single point with band energies (9 atoms, 48 k-points, bands at 3 k-points): 25 s on 16 vCPUs (Intel Xeon).", "r²SCAN single point with independent-particle optics (9 atoms, 175 k-points, 80 bands, k·p interpolation between the k-points): 57 s on 4 vCPUs (Intel Xeon).", "r²SCAN single point with independent-particle optics (9 atoms, 175 k-points, 1 k-point for the optics, 38 empty bands): 14 s on 4 vCPUs (Intel Xeon).", "Together these used 11 vCPU-minutes."]}}